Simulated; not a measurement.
{"formula": "SrLaCuTe2Se", "space_group": "Cmcm", "property": "refractive index and optical absorption", "method": {"name": "r²SCAN+rVV10 by independent particles, moved to HSE06's gap, without excitons, local fields, phonons or spin–orbit coupling", "program": "dft", "known_error": "In our tests on 54 crystals with direct gaps over 1.2 eV, it missed the refractive index measured below the gap by 3% on average, while Abbe numbers were about a quarter too high, and absorption near the edge was often only half the measured."}, "notes": ["If p, d or f levels of Te form a band edge, spin–orbit coupling mixes them, which can brighten a weak or forbidden transition, though not one that parity forbids, and can shrink the spread between polarisations. r²SCAN+rVV10 misplaces the f levels of La, so the transitions from or to them are unreliable.", "The onsets share the error of HSE06's gap. In our tests on 80 compounds of Cu or Ag, HSE06 missed the measured gap by 0.35 eV on average, and was usually too narrow.", "Coordinates of k are in the reciprocal axes of the conventional cell.", "The remaining notes are on the crystal's structure and ground state.", "r²SCAN+rVV10 puts Cu's and Ag's filled d levels too high, so such a compound's gap is typically 0.6 to 1.1 eV too narrow, and can close.", "With spin–orbit coupling a gap in r²SCAN+rVV10 is usually too narrow, so it needn't be nearer the real one than the gap without."], "caution": "Some of these results are doubtful; see the notes after them.", "values": {"refractive_index_at_long_wavelengths": 2.8, "electronic_permittivity": 7.82, "refractive_index_at_589_nm": 3.25, "refractive_index_at_589_nm_by_polarisation": {"along a": 3.22, "along b": 3.34, "along c": 3.19}, "birefringence_at_long_wavelengths": 0.009, "birefringence_at_589_nm": 0.152, "abbe_number": null, "onset_of_direct_absorption_at_1_per_μm_eV": 1.97, "onset_above_band_gap_eV": 0.61, "onset_of_direct_absorption_at_10_per_μm_eV": 2.89, "direct_absorption_at_589_nm_per_μm": 2.2, "efficiency_of_an_ideal_solar_cell_0.5_μm_thick_by_direct_absorption_percent": 15.2}, "structure": {"cell": {"a": 4.362, "b": 14.297, "c": 11.221}, "sites": [["Sr", "4c", 0, 0.2703, 0.25], ["La", "4a", 0, 0, 0], ["Cu", "4c", 0, 0.5283, 0.25], ["Te", "8f", 0, 0.3499, 0.5748], ["Se", "4c", 0, 0.9298, 0.25]], "relaxed_in": "r²SCAN+rVV10", "starting_structure": "a calculated one from the Open Quantum Materials Database"}, "ground_state": {"method": "r²SCAN+rVV10", "program": "dft", "energy_above_hull_meV_per_atom": 51, "magnetic_order": "none"}, "notes_on_the_results": {"notes": ["Every transition is moved up by 0.37 eV, which makes the least direct gap 1.80 eV, as in HSE06. The band gap in HSE06 is 1.36 eV, and without phonons nothing is absorbed between the two.", "The transition across r²SCAN+rVV10's least direct gap, at a point near k = (0, 0.67, 0), is weak: its Kane energy 2|p|²/m is 0.03 eV, as a mean over polarisations (0.00 along a, 0.00 along b and 0.09 along c). The first transition at that point whose mean Kane energy is 1 eV or more lies 0.96 eV higher.", "Some polarisation reaches 1 per μm at 1.92 eV, and at 2.14 eV all of them do, a spread of 0.22 eV. By axis, it is first reached at 1.92 eV along a, 1.95 eV along b and 2.14 eV along c.", "Up to 9 eV, the mean ε₂, smoothed, has peaks of 10 at 3.5 eV and 9.3 at 5.7 eV.", "Light of 589 nm lies above the direct gap, so the index there is the real part of a complex one, which we haven't tested and which can change fast with the wavelength. The mean index rises by 0.2675 from 656 to 486 nm, for an Abbe number of 8.4, which doesn't count, since the crystal absorbs at or near those wavelengths.", "Sunlight (AM1.5G) offers 34.3 mA/cm² above the band gap of 1.36 eV, of which a film 500 nm thick on a mirror, with no reflection at its front, absorbs 15.8 by direct transitions. With only the radiative loss of a perfect absorber with that gap, a film's efficiency would be 15.2%. With so indirect a gap a real film also absorbs with a phonon's help, as silicon does, and could be far more efficient.", "Spin–orbit coupling, which is left out, narrows the least direct gap by 0.11 eV, and may move the onsets by as much."]}, "run_times": {"this_property": ["HSE06 single point with band energies (12 atoms, 48 k-points, bands at 2 k-points): 43 s on 16 vCPUs (AMD EPYC).", "r²SCAN+rVV10 single point with independent-particle optics, 2 runs (12 atoms, 81 k-points): 45 s (1 k-point for the optics, 54 empty bands) and 15 min (96 empty bands) on 4 vCPUs (AMD EPYC).", "Together these used 73 vCPU-minutes."]}}